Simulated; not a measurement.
{"formula": "Sr2Co3RuGe4", "space_group": "P-4m2", "property": "magnetic moments under pressure", "method": {"name": "r²SCAN, from cells of slightly less and more volume with the shape and atoms relaxed, at 0 K", "program": "dft", "known_error": "In our tests of r²SCAN on three strongly magnetic metals, the net moment's fall with pressure was within 12% of the measured one in two of them, but three times too small in YFe₂, and in 29 crystals whose d ln m/d ln V was 1 or more, another meta-GGA found no magnetic order in half, and typically differed by a factor of two in the rest."}, "notes": ["The remaining notes are on the crystal's structure and ground state.", "r²SCAN puts the magnetic metals Cr, Fe and Co too low in energy beside many of their compounds, so one that has been made can seem unstable, most of all where that element is among its competing phases.", "r²SCAN can give a metal moments that are too large, or that the real one lacks, and can choose the wrong order."], "values": {"log_moment_slope_with_log_volume": 0.8, "hydrostatic_bulk_modulus_GPa": 72.9}, "structure": {"cell": {"a": 4.134, "c": 10.652}, "sites": [["Sr", "2g", 0, 0.5, 0.2485], ["Co", "1a", 0, 0, 0], ["Co", "1b", 0.5, 0.5, 0], ["Co", "1c", 0.5, 0.5, 0.5], ["Ru", "1d", 0, 0, 0.5], ["Ge", "2g", 0, 0.5, 0.6101], ["Ge", "2g", 0, 0.5, 0.8912]], "relaxed_in": "r²SCAN", "starting_structure": "a calculated one, made by putting other elements into a structure from the Materials Project or the Crystallography Open Database and relaxing it with the learned potential PET-OMat"}, "ground_state": {"method": "r²SCAN", "program": "dft", "energy_above_hull_meV_per_atom": 5, "magnetic_order": "antiferromagnetic"}, "notes_on_the_results": {"notes": ["With 2% less and more volume (steps of 0.02 in ln V), and the shape and atoms relaxed, in the same magnetic order, the pressure changes by +1.55 and −1.36 GPa, which is a bulk modulus of 72.9 GPa. Each 1% of volume changes a by 0.22% and c by 0.56%.", "The integral of the spin density's size, which is 0.33 μB per atom, changes by −1.61% when squeezed and by +1.59% when stretched, so d ln m/d ln V is 0.80."]}, "run_times": {"this_property": ["r²SCAN relaxation in a fixed cell, 8 runs (20 atoms, 280 k-points, spin-polarised): from 1.7 min (1 step) to 3.8 min (4 steps) on 16 vCPUs (Intel Xeon), summing to 25 min."]}}